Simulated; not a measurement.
{"formula": "B4C", "space_group": "Cm", "property": "sound speeds, the Debye temperature, and rough estimates of the thermal conductivity", "method": {"name": "Christoffel's equation for sound, starting from the crystal as relaxed in PBEsol", "program": "dft", "run_in": "PBEsol", "by_quantity": ["Debye temperature, longitudinal speed of sound, transverse speed of sound: PBEsol, from the elastic constants"], "in_general": "The elastic constants, from strained cells in the ground state's own method, give the speeds and the Debye temperature. Cahill's model gives the conductivity of a glass, and Slack's formula a rough one for the crystal, with no scattering calculated and the anharmonicity guessed from Poisson's ratio. In our test on 51 measured crystals, with r²SCAN's elastic constants, Slack's was typically off by a factor of 2.6, either way. The ground state's own program gives the stresses. Our own scripts fit the elastic constants to them, and apply the published formulas.", "caveats": ["Real boron carbide has mostly B₁₁C icosahedra and C–B–C chains, and is rhombohedral because the C takes different places in different icosahedra. In this ordered monoclinic model it always takes the same."]}, "values": {"longitudinal_sound_speed_of_a_polycrystal_in_km/s": 14.07, "shear_sound_speed_of_a_polycrystal_in_km/s": 8.77, "Debye_mean_of_the_sound_speeds_in_km/s": 9.62, "highest_sound_speed_in_any_direction_in_km/s": 15.04, "lowest_sound_speed_in_any_direction_in_km/s": 7.69, "acoustic_impedance_of_a_polycrystal_in_MRayl": 36.0, "Debye_temperature_from_the_elastic_constants_in_K": 1485, "least_lattice_thermal_conductivity_at_300_K_by_Cahill's_model_in_W/(m_K)": 1.87, "lattice_thermal_conductivity_at_300_K_by_Slack's_formula_in_W/(m_K)": 85.1}, "structure": {"cell": {"a": 8.742, "b": 5.58, "c": 5.027, "beta": 118.74}, "sites": [["B", "2a", 0, 0, 0], ["B", "2a", 0.1847, 0, 0.6575], ["B", "2a", 0.3825, 0, 0.631], ["B", "2a", 0.6933, 0, 0.8069], ["B", "4b", 0.0245, 0.1625, 0.3246], ["B", "4b", 0.1323, 0.2568, 0.1179], ["B", "4b", 0.2503, 0.2545, 0.5142], ["B", "4b", 0.3559, 0.1609, 0.3031], ["C", "2a", 0.1963, 0, 0.9948], ["C", "2a", 0.5714, 0, 0.9227], ["C", "2a", 0.8186, 0, 0.7004]], "relaxed_in": "PBEsol", "starting_structure": "a calculated one from the Materials Project"}, "notes_on_the_results": {"notes": ["Sound, from the elastic constants by the DFT code's PBEsol: in a polycrystal 14.07 km/s lengthwise and 8.77 in shear, from a bulk modulus of 245 GPa, a shear modulus of 197 GPa and a density of 2.56 g/cm³. Its acoustic impedance is 36.0 MRayl.", "The three waves' speeds in km/s are 14.01, 8.54 and 8.49 along a; 14.60, 9.46 and 7.77 along b; 13.90, 9.66 and 8.03 along c. Over all directions they range from 7.69 to 15.04.", "Debye temperature: 1485 K, from a mean speed of 9.62 km/s, which is over the single crystal's directions and weights the slowest waves most.", "Cahill's model gives 1.87 W/(m K) at 300 K for the conductivity that its lattice would have as a glass, which is roughly the least that it could have.", "Slack's formula gives 85 W/(m K) at 300 K, for 15 atoms in the primitive cell and a Grüneisen parameter of 1.22, which is only guessed from Poisson's ratio, 0.18. No scattering of phonons was calculated."]}, "run_times": {"this_calculation": ["PBEsol relaxation in a fixed cell for the elastic constants, 9 runs (15 atoms, 180 k-points): from 2 s (2 steps) to 46 s (5 steps) on 16 vCPUs, summing to 2.3 min."]}}